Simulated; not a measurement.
{"formula": "Ca2ZnAl2", "space_group": "Immm", "property": "Bader charges", "method": {"name": "r²SCAN, with Bader's analysis of the density", "program": "our DFT code", "known_error": "In our tests on over 100 crystals, our DFT code's and VASP's mean charges of an element differed by 0.01 e in the median, and by about 0.3 e at most, in perchlorates, where our DFT code's match a calculation with all the electrons."}, "notes": ["A Bader charge is not an oxidation state: in a salt it's usually smaller, and in an alloy it also counts how the atoms share the space.", "Our own script averages the atoms' charges, and gives any maximum of the density on a bond between two like atoms of a non-metal or metalloid to those atoms.", "Electrons between the atoms, as in an electride, count as an atom's unless the density has a maximum there."], "structure": {"cell": {"a": 4.386, "b": 5.561, "c": 9.774}, "sites": [["Ca", "4i", 0, 0, 0.3031], ["Zn", "2b", 0, 0.5, 0.5], ["Al", "4g", 0, 0.252, 0]], "relaxed_in": "r²SCAN", "starting_structure": "a calculated one from the Alexandria database"}, "values": {"mean_charges_e": {"Ca": 1.3, "Zn": -1.52, "Al": -0.54}, "mean_basin_volumes_Å3": {"Ca": 16.1, "Zn": 31.1, "Al": 27.9}}, "ground_state": {"method": "r²SCAN", "program": "our DFT code", "energy_above_hull_meV_per_atom": 60, "magnetic_order": "none"}, "run_times": {"this_property": ["Our DFT code, r²SCAN single point with Bader charges (5 atoms, 784 k-points): 18 s on 4 vCPUs (Intel Xeon)."]}}